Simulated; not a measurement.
{"formula": "Hf2NiAl3", "space_group": "P6_3/mmc", "property": "magnetic ground state among collinear orders", "method": {"name": "r²SCAN", "program": "dft", "known_error": "On metals with no moment on V to Ni or in an f shell in our tests, it told rightly whether a magnet has a net moment or is an antiferromagnet in 4 of 7, gave moments to 7 of 18 that have no magnetic order, and made weak magnets' moments several times too large. Its competing phases and elements may have used any of our builds. Put on one zero, their energies agreed within 0.13 meV per atom in nine of ten, but about one magnetic run in fifty ended in another state."}, "notes": ["The moments are spins alone, and a site's is that within a sphere whose radius is about 0.4 of its atom's shortest bond.", "The values with spin–orbit coupling rest on a further run, with no atom moved and the spins started along c. All the others leave it out.", "Moments that are too large can reverse the polarisation's sign, as they do in iron.", "In our tests r²SCAN made most magnetic metals' net moments too large, a few by over half. A weak moment can be several times too large, and even a large one may not be real."], "caution": "Some of these results are doubtful; see the notes after them.", "structure": {"cell": {"a": 5.227, "c": 8.161}, "sites": [["Hf", "4f", "1/3", "2/3", 0.0637], ["Ni", "2a", 0, 0, 0], ["Al", "6h", 0.8333, 0.6666, 0.25]], "relaxed_in": "r²SCAN", "starting_structure": "a calculated one from the Alexandria database"}, "values": {"magnetic_order": "ferromagnetic", "kind_of_order_is_decided_in_this_method": false, "net_moment_μB_per_formula_unit": 1.33, "magnetisation_T": 0.16, "site_moments_μB": {"Hf": 0.34, "Ni": 0.17}, "spin_polarisation_at_fermi_level_percent": -24, "with_spin_orbit": {"sizes_of_spin_moments_μB": {"Hf": 0.33, "Ni": 0.18}, "net_spin_moment_μB_per_formula_unit": 1.33}, "without_it_on_the_same_k_points": {"sizes_of_spin_moments_μB": {"Hf": 0.36, "Ni": 0.19}, "net_spin_moment_μB_per_formula_unit": 1.41}, "list_of_orders": [{"order": "parallel spins", "energy_meV_per_magnetic_atom": 0}, {"order": "spins opposed in all of the Hf–Hf pairs at 3.04 Å (0.1 μB on Hf)", "energy_meV_per_magnetic_atom": 4.6}, {"order": "no moments", "energy_meV_per_magnetic_atom": 6.7}]}, "ground_state": {"method": "r²SCAN", "program": "dft", "energy_above_hull_meV_per_atom": 18}, "notes_on_the_results": {"notes": ["By their coarse meshes of k-points, the list's energies can be several meV off.", "The polarisation is averaged over about 0.1 eV, and is negative since it favours the minority spin.", "Another structure of this formula, one from the Materials Project in space group R-3m, lies 7 meV per atom below the crystal.", "The magnetic order is undecided, since the lowest states are too close to rank with confidence. One of them has opposed spins and no net moment, and the values are for another. DFT often gives a metal weak moments that the real one lacks, so this one's may not be real.", "This is the lowest state found from 19 collinear starts. The list's distances and energies, per Hf, are from rougher runs with fewer k-points, on the structure relaxed from parallel spins. With the two compared states relaxed and with the full k-points, the best other state lies 1.8 meV per Hf higher."]}}